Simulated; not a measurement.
{"formula": "Nb2MoSn", "space_group": "P4_2/mmc", "property": "Mössbauer parameters", "of": {"nucleus": "119Sn"}, "method": {"name": "r²SCAN", "program": "dft", "known_error": "In our tests its isomer shifts missed 27 measured ones by 0.12 mm/s on average, and its splittings were typically a quarter off, and too large for tin(II)."}, "notes": ["The parameters are for atoms at rest. Velocities are for the γ ray of 23.87 keV. The splitting has the sign of eQVzz, for the excited level's tabulated quadrupole moment Q of −132 mb (Stone, IAEA, INDC(NDS)-0833, 2021).", "The isomer shift is against CaSnO₃ or SnO₂, from the density at the nucleus by a straight line that is fitted to the measured shifts of 27 sites. How well it ranks similar crystals hasn't been tested.", "Spin–orbit coupling is left out, which can move the gradients at and beside Sn. In our tests it moved some heavy elements' by next to nothing, and Bi's in Bi₂Se₃ by over half."], "structure": {"cell": {"a": 5.218, "c": 5.24}, "sites": [["Nb", "4j", 0.2504, 0, 0], ["Mo", "2f", 0.5, 0.5, 0.25], ["Sn", "2c", 0, 0.5, 0]], "relaxed_in": "r²SCAN", "starting_structure": "a guess, made by putting other elements into another crystal's structure, and relaxing or resizing it with learned potentials"}, "values": {"sites": {"Sn": {"isomer_shift_mm_per_s": 1.37, "quadrupole_splitting_mm_per_s": 0.27, "Vzz_1e21_V_per_m2": -3.09, "asymmetry": 0.51, "Vzz_axis": "at right angles to c"}}}, "ground_state": {"method": "r²SCAN", "program": "dft", "energy_above_hull_meV_per_atom": 0, "magnetic_order": "none"}, "notes_on_the_results": {"notes": ["By Löwdin's projections, Sn's valence shell holds 1.18 s and 2.99 p electrons, of which the p orbital along the axis of Vzz holds 1.00 electrons, and the two across it 0.99 each on average. These counts move charge from anions to cations, so they compare only between sites with like neighbours, and to about 0.03 electron. In our tests an imbalance of under 0.2 electron followed the gradient poorly. In a few test crystals an s electron was worth about +3.6 mm/s of shift, and a p electron −0.4."]}, "run_times": {"this_property": ["r²SCAN single point with electric field gradients (8 atoms, 2,662 k-points): 12 s on 16 vCPUs (AMD EPYC).", "r²SCAN single point with electric field gradients (8 atoms, 1,296 k-points): 26 s on 4 vCPUs (AMD EPYC).", "r²SCAN single point (8 atoms, 588 k-points): 18 s on 4 vCPUs (AMD EPYC).", "Together these used 6.1 vCPU-minutes."]}}